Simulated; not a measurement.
{"formula": "MgGa2SnN4", "space_group": "I-42m", "property": "Seebeck coefficient against doping and temperature", "of": {"carriers": "electrons"}, "method": {"name": "Boltzmann equation at a constant relaxation time, on HSE06's bands with spin–orbit coupling, as our own script fitted them to its levels and r²SCAN's", "program": "The DFT code and BoltzTraP2 26.3.1"}, "notes": ["BoltzTraP2 interpolated the bands from 245 k-points that symmetry leaves distinct, and misses further points near the edges by about 1 meV.", "Each mass is that of one parabolic band with as many electrons and the same conductivity or Seebeck coefficient.", "The values without an axis are for grains of all orientations side by side.", "While one sign of carrier conducts, the coefficient depends on how the relaxation time changes with energy, and not on its length. The second set of values has scattering in proportion to the density of states, which in doped crystals missed measurements by more, nearly always falling short, and sometimes had the wrong sign.", "The highest power factor is sought among the dopings of 10¹⁷ to 10²¹ per cm³ that give the coefficient the carriers' own sign, and leave the Fermi level within 0.5 eV of the gap.", "Doping only moves the Fermi level in the static crystal's bands, which is crude at 10²¹ per cm³. Phonon drag and polarons are left out, and whether the crystal can be so doped or so heated isn't calculated.", "The remaining notes are on the crystal's structure and ground state.", "The gap in r²SCAN is typically 20 to 30% too narrow, by our tests."], "caution": "Some of these results are doubtful; see the notes after them.", "structure": {"cell": {"a": 4.642, "c": 9.333}, "sites": [["Mg", "2a", 0, 0, 0], ["Ga", "4d", 0, 0.5, 0.25], ["Sn", "2b", 0, 0, 0.5], ["N", "8i", 0.2499, 0.2499, 0.1336]], "relaxed_in": "r²SCAN", "starting_structure": "a calculated one from the Alexandria database"}, "values": {"net_doping_per_cm3": [1e+18, 1e+19, 1e+20, 1e+21], "seebeck_coefficient_microvolt_per_K": {"300 K": [-278, -109, -29, null], "600 K": [-368, -182, -57, null], "900 K": [-423, -232, -84, null]}, "seebeck_coefficient_with_scattering_by_density_of_states_microvolt_per_K": {"300 K": [-230, -74, -12, null], "600 K": [-316, -135, -26, null], "900 K": [-367, -178, -42, null]}, "seebeck_coefficient_by_axis_microvolt_per_K": {"a": {"300 K": [-278, -109, -29, null], "600 K": [-368, -182, -57, null], "900 K": [-423, -232, -84, null]}, "c": {"300 K": [-278, -109, -29, null], "600 K": [-368, -182, -57, null], "900 K": [-423, -232, -84, null]}}, "conductivity_over_relaxation_time_1e18_per_ohm_m_s": {"300 K": [0.15, 1.4, 11, null], "600 K": [0.14, 1.4, 11, null], "900 K": [0.13, 1.3, 11, null]}, "conductivity_over_relaxation_time_by_axis_1e18_per_ohm_m_s": {"a": {"300 K": [0.15, 1.4, 11, null], "600 K": [0.14, 1.4, 11, null], "900 K": [0.13, 1.3, 11, null]}, "c": {"300 K": [0.15, 1.4, 12, null], "600 K": [0.14, 1.4, 11, null], "900 K": [0.13, 1.3, 11, null]}}, "fermi_level_above_the_conduction_band_bottom_eV": {"300 K": [-0.01, 0.08, 0.37, null], "600 K": [-0.09, 0.06, 0.36, null], "900 K": [-0.19, 0.01, 0.35, null]}, "conductivity_mass_in_electron_masses": {"300 K": [0.19, 0.2, 0.25, null], "600 K": [0.2, 0.21, 0.25, null], "900 K": [0.21, 0.22, 0.25, null]}, "seebeck_mass_in_electron_masses": {"300 K": [0.18, 0.19, 0.21, null], "600 K": [0.19, 0.19, 0.21, null], "900 K": [0.19, 0.19, 0.21, null]}, "highest_power_factor_over_relaxation_time_1e10_W_per_m_K2_s": {"300 K": 1.7, "600 K": 4.8, "900 K": 8.6}, "doping_at_that_power_factor_per_cm3": {"300 K": 7e+18, "600 K": 2e+19, "900 K": 4e+19}, "seebeck_coefficient_at_that_power_factor_microvolt_per_K": {"300 K": -135, "600 K": -135, "900 K": -136}, "gap_of_these_bands_eV": 2.4}, "ground_state": {"method": "r²SCAN", "program": "dft", "energy_above_hull_meV_per_atom": 44, "magnetic_order": "none"}, "notes_on_the_results": {"notes": ["The bands are r²SCAN's, corrected by a fit to HSE06's own levels at 44 k-points. Near the edges the fit misses a point that is left out of it by about 2 meV, on average.", "The bands have a gap of 2.40 eV, against a gap of 1.65 eV in r²SCAN with spin–orbit coupling.", "Within 0.3 eV of their bottom, the conduction bands have minima at Γ (one valley).", "A null Seebeck coefficient at one doping is where the Fermi level would lie over 0.5 eV beyond the gap, which wasn't calculated."], "on_the_method": {"known_error": "In our only tests with gaps over 1 eV in r²SCAN, on three oxides and TiCoSb, whose gaps reach 2.2 eV, it fell short of all 14 measured coefficients, typically by a third."}}, "run_times": {"this_property": ["r²SCAN+SOC single point with band energies, 3 runs (8 atoms, 5×5×5 k-mesh): from 12 s (bands at 48 k-points) to 17 s (bands at 109 k-points) on 16 vCPUs (AMD EPYC), summing to 43 s.", "r²SCAN+SOC single point with band energies, 2 runs (8 atoms, 5×5×5 k-mesh): 15 s (bands at 13 k-points) and 16 s (bands at 12 k-points) on 4 vCPUs (AMD EPYC).", "Gaussian-process model of a hybrid's correction to the bands, 3 runs: 1 to 2 s each on 4 vCPUs (AMD EPYC), summing to 5 s.", "HSE06+SOC single point with band energies, 2 runs (8 atoms, 75 k-points, light settings): 81 s (bands at 18 k-points) and 91 s (bands at 14 k-points) on 16 vCPUs (AMD EPYC).", "BoltzTraP2, band interpolation and Boltzmann transport (8 atoms, 12 bands, 245 irreducible k-points): 20 s on 4 vCPUs (AMD EPYC).", "BoltzTraP2, band interpolation and search for valleys (8 atoms, 12 bands, 245 irreducible k-points): 18 s on 4 vCPUs (AMD EPYC).", "Together these used 62 vCPU-minutes."]}}